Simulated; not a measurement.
{"formula": "AsF5", "space_group": "P6_3/mmc", "property": "electric field gradients and quadrupole couplings", "method": {"name": "r²SCAN+rVV10", "program": "dft", "known_error": "In our tests on 74 crystals, 83 quadrupole couplings of various elements lay typically 10% from the measured ones, and within 25% four times in five, though small ones can be far off."}, "notes": ["The gradients are for atoms at rest. Vzz is the tensor's principal value of largest size. A coupling is the size of eQVzz/h, for the isotope's tabulated quadrupole moment Q (Stone, IAEA, INDC(NDS)-0833, 2021). A site's number counts its element's sites in the structure's order.", "The remaining notes are on the crystal's structure and ground state.", "In a crystal of molecules, the gap in r²SCAN+rVV10 was typically 35 to 45% narrower than by G₀W₀ in our tests."], "caution": "The crystal's structure or ground state is in some doubt; see the notes after the results.", "structure": {"cell": {"a": 5.571, "c": 6.125}, "sites": [["As", "2c", "1/3", "2/3", 0.25], ["F", "4f", "1/3", "2/3", 0.5307], ["F", "6h", 0.1597, 0.3194, 0.25]], "relaxed_in": "r²SCAN+rVV10", "starting_structure": "a measured one from the Crystallography Open Database"}, "values": {"sites": {"As": {"Vzz_1e21_V_per_m2": -3.43, "asymmetry": 0.0, "Vzz_axis": "along c (towards a neighbouring F)", "isotope": "75As", "quadrupole_coupling_size_MHz": 25.8, "highest_NQR_line_MHz": 12.9}, "F1": {"Vzz_1e21_V_per_m2": 20.3, "asymmetry": 0.0}, "F2": {"Vzz_1e21_V_per_m2": 22.3, "asymmetry": 0.27}}}, "ground_state": {"method": "r²SCAN+rVV10", "program": "dft", "energy_above_hull_meV_per_atom": 0, "magnetic_order": "none"}, "notes_on_the_results": {"notes": ["By Löwdin's projections, As's p orbital along the axis of Vzz holds 0.56 electrons, and the two across it 0.55 each on average. These counts move charge from anions to cations, so they compare only between sites with like neighbours, and to about 0.03 electron. In our tests an imbalance of under 0.2 electron followed the gradient poorly.", "The remaining notes are on the crystal's structure and ground state.", "Its volume ends 11% smaller than in the measured structure from which it began. The calculation leaves out thermal and zero-point expansion.", "Only estimates put some other structures of this formula higher, so one may still be lower. They rest partly on a stored DFT result in the DFT code's r²SCAN+rVV10, and partly on a structure that a learned potential relaxed, and DFT didn't."]}, "run_times": {"this_property": ["r²SCAN+rVV10 single point with electric field gradients (12 atoms, 294 k-points): 12 s on 4 vCPUs (Intel Xeon).", "r²SCAN+rVV10 single point (12 atoms, 294 k-points): 15 s on 4 vCPUs (Intel Xeon).", "Together these used 1.8 vCPU-minutes."]}}